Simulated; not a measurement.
{"formula": "CsK2Sb", "space_group": "Fm-3m", "property": "point defect", "of": {"defect": "Te on Sb's site"}, "method": {"name": "DD-RSH-CAM supercell at one k-point, with the atoms held where r²SCAN+rVV10 left them after a search in PBEsol, and corrected for its size", "program": "VASP 6.6.1, with our DFT code for the band gap and the permittivities, and pydefect 0.10.1 for the correction", "known_error": "Seventeen donors' levels were 0.19 eV from measured ones on average, but the six deeper than 0.1 eV were 0.4 off and the worst 1.7."}, "notes": ["Charges from +1 to −1 were calculated, in a supercell of 48 atoms whose images lie 12.1 Å apart. There, at one mean-value k-point, away from Γ, VASP relaxed ten defect structures with PBEsol, and then, with r²SCAN+rVV10, the best at each charge that the defect held. A relaxation stops, often at its first step in the second functional, once it is predicted to gain under 4 meV more in the first or 8 meV in the second, and that gain is counted. One that runs out of steps may have up to 50 meV left. The size correction (after Kumagai and Oba) uses a static permittivity of 13.3.", "Only the nearest neighbours are listed, so longer bonds may be left out.", "A shallow level's depth isn't the hybrid's own, since the model takes its mass and permittivity from the study in r²SCAN.", "The remaining notes are on the crystal's structure and ground state.", "The gap in r²SCAN+rVV10 is typically 20 to 30% too narrow, by our tests.", "With spin–orbit coupling a gap in r²SCAN+rVV10 is usually too narrow, so it needn't be nearer the real one than the gap without."], "caution": "Some of these results are doubtful; see the notes after them.", "structure": {"cell": {"a": 8.547}, "sites": [["Cs", "4a", 0, 0, 0], ["K", "8c", 0.25, 0.25, 0.25], ["Sb", "4b", 0.5, 0.5, 0.5]], "relaxed_in": "r²SCAN+rVV10", "starting_structure": "a calculated one from the Materials Project"}, "values": {"host_band_gap_eV": 2.12, "stable_charges": [1, 0], "further_charges_may_be_stable": true, "transition_levels": [{"charges": "+1/0", "above_valence_band_eV": 2.11, "below_conduction_band_eV": 0.01, "kind": "shallow donor"}]}, "ground_state": {"method": "r²SCAN+rVV10", "program": "our DFT code", "energy_above_hull_meV_per_atom": 0, "magnetic_order": "none"}, "notes_on_the_results": {"notes": ["VASP then ran DD-RSH-CAM on two of the defect's structures and on the perfect cell, with the atoms held. Those are the states that were stable in r²SCAN or might become so, and the hybrid hasn't tested any other charge. The valence-band top is the perfect cell's highest level, moved by r²SCAN's step from its k-point to the true top, and the gap of 2.1 eV is DD-RSH-CAM's by our DFT code. These values leave out spin–orbit coupling, which narrows the ground state's gap by 0.15 eV. DD-RSH-CAM's share of exact exchange falls from 100% at short range to 16% at long range, which is the inverse of the crystal's electronic permittivity, and is half way between at 0.4 Å.", "As the Fermi level rises through the gap, the defect's charge goes from +1 to 0. (+1/0) is shallow: no deeper state of its electron was found, and a hydrogen-like model with a calculated band mass of 0.19 free-electron masses binds it by roughly 0.015 eV. No negative state was found to be stable in the gap.", "Counting from the valence-band top, the study from r²SCAN+rVV10's energies, in HSE06's gap of 1.8 eV, has (+1/0) shallow, about 0.015 eV from the conduction-band bottom by a hydrogen-like model.", "At a charge of +1, it has 8 K at 3.74 to 3.77 Å and 6 Cs at 4.31 to 4.36 Å, where Sb had 8 K at 3.70 Å and 6 Cs at 4.27 Å.", "In DD-RSH-CAM some of the charge is in a band at a charge of 0, so that state is left out.", "At a charge of −1 the extra electrons spread widely from each of the search's usual starting structures that settled in PBEsol, whose conduction band lies too low. So four distorted starting structures were relaxed again at a k-point where that band lies 0.41 eV higher. None gave a settled structure with those electrons localised in the gap. A DX centre isn't ruled out.", "These further numbers aren't settled. A state at a charge of 0 isn't counted, since some of the charge is in a band. If it is counted, then by DD-RSH-CAM's own states, at +1 and 0, (+1/0) lies 0.27 eV inside the conduction band. The energy of so spread an electron depends on the cell. At its one k-point, the perfect crystal's lowest empty level lies 0.70 eV above the conduction-band bottom, and the electron gains up to 0.24 eV by exchange with itself."]}, "run_times": {"this_property": ["Our DFT code, r²SCAN DFPT permittivity and Born charges with their ground state (4 atoms, 5×5×5 k-mesh, further k-points of its own for the field's response): 33 s on 4 vCPUs (AMD EPYC).", "Our DFT code, RPA@r²SCAN dielectric matrix at one q-point with its ground state (4 atoms, 4 k-points, 651 empty bands, 150 eV screening cutoff): 9 s on 16 vCPUs (AMD EPYC).", "Our DFT code, DD-RSH-CAM single point (4 atoms, 4×4×4 k-mesh): 16 s on 16 vCPUs (AMD EPYC).", "Our DFT code, DD-RSH-CAM's screened stand-in single point with band energies (4 atoms, 4×4×4 k-mesh, bands at 1 k-point): 11 s on 16 vCPUs (AMD EPYC).", "Our DFT code, r²SCAN single point, 2 runs (4 atoms): 3 s (4×4×4 k-mesh) and 3 s (6×6×6 k-mesh) on 4 vCPUs (AMD EPYC).", "Our DFT code, r²SCAN single point with band energies, 2 runs (4 atoms, 4×4×4 k-mesh): 3 s (bands at 11 k-points) and 4 s (bands at 32 k-points) on 4 vCPUs (AMD EPYC).", "Our DFT code, HSE06 single point with band energies (4 atoms, 4×4×4 k-mesh, bands at 1 k-point): 14 s on 16 vCPUs (AMD EPYC).", "Our DFT code, r²SCAN single point with band energies (4 atoms, 5×5×5 k-mesh, bands at 4 k-points): 5 s on 4 vCPUs (AMD EPYC).", "Our DFT code, r²SCAN DFPT Γ-point phonons, permittivity and Born charges with their ground state (4 atoms, 5×5×5 k-mesh, further k-points of its own for the field's response): 35 s on 4 vCPUs (AMD EPYC).", "pydefect, finite-size charge corrections, 10 runs: 2 to 3 s each on 4 vCPUs, summing to 21 s.", "Its runs, timed or not, include those on the perfect crystal, and the semilocal search for the defect's structures."]}}